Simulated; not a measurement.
{"formula": "IrAsP", "space_group": "P2_1/c", "property": "Bader charges", "method": {"name": "r²SCAN, with Bader's analysis of the density", "program": "our DFT code", "known_error": "In our tests on over 100 crystals, our DFT code's and VASP's mean charges of an element differed by 0.01 e in the median, and by about 0.3 e at most, in perchlorates, where our DFT code's match a calculation with all the electrons."}, "notes": ["A Bader charge is not an oxidation state: in a salt it's usually smaller, and in an alloy it also counts how the atoms share the space.", "Our own script averages the atoms' charges, and gives any maximum of the density on a bond between two like atoms of a non-metal or metalloid to those atoms.", "The values leave out spin–orbit coupling."], "structure": {"cell": {"a": 5.946, "b": 5.946, "c": 6.011, "beta": 111.64}, "sites": [["Ir", "4e", 0.2178, 0.0091, 0.2059], ["As", "4e", 0.3425, 0.6208, 0.1338], ["P", "4e", 0.1586, 0.1286, 0.8184]], "relaxed_in": "r²SCAN", "starting_structure": "a calculated one, made by putting other elements into a structure from the Materials Project or the Crystallography Open Database and relaxing it with the learned potential PET-OMat"}, "values": {"mean_charges_e": {"Ir": -0.18, "As": 0.15, "P": 0.03}, "mean_basin_volumes_Å3": {"Ir": 17.3, "As": 17.0, "P": 15.1}}, "ground_state": {"method": "r²SCAN", "program": "our DFT code", "energy_above_hull_meV_per_atom": 0, "magnetic_order": "none"}, "notes_on_the_results": {"notes": ["The remaining notes are on the crystal's structure and ground state.", "At its size, the gap in r²SCAN is typically 20 to 40% too narrow, by our tests, and can be under half the real one."]}, "run_times": {"this_property": ["Our DFT code, r²SCAN single point with Bader charges (12 atoms, 192 k-points): 28 s on 4 vCPUs (AMD EPYC)."]}}